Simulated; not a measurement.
{"formula": "GaAl2Te3", "space_group": "C2/m", "property": "Bader charges", "method": {"name": "r²SCAN+rVV10, with Bader's analysis of the density", "program": "our DFT code", "known_error": "In our tests on over 100 crystals, our DFT code's and VASP's mean charges of an element differed by 0.01 e in the median, and by about 0.3 e at most, in perchlorates, where our DFT code's match a calculation with all the electrons."}, "notes": ["Sites are numbered by element in the order of the structure's list, and are given only where an element's atoms differ by 0.05 e or more.", "A Bader charge is not an oxidation state: in a salt it's usually smaller, and in an alloy it also counts how the atoms share the space.", "Our own script averages the atoms' charges, and gives any maximum of the density on a bond between two like atoms of a non-metal or metalloid to those atoms.", "The values leave out spin–orbit coupling.", "The remaining notes are on the crystal's structure and ground state.", "The gap in r²SCAN+rVV10 is typically 20 to 30% too narrow, by our tests."], "caution": "Some of these results are doubtful; see the notes after them.", "structure": {"cell": {"a": 17.944, "b": 4.093, "c": 10.714, "beta": 107.78}, "sites": [["Ga", "4i", 0.0635, 0, 0.0833], ["Al", "4i", 0.2565, 0, 0.6974], ["Al", "4i", 0.3602, 0, 0.5807], ["Te", "4i", 0.0433, 0, 0.3218], ["Te", "4i", 0.3425, 0, 0.3251], ["Te", "4i", 0.3469, 0, 0.9466]], "relaxed_in": "r²SCAN+rVV10", "starting_structure": "a calculated one from the Open Quantum Materials Database"}, "values": {"mean_charges_e": {"Ga": 0.5, "Al": null, "Te": -1.06}, "charges_of_unlike_sites_e": {"Te1": -1.05, "Te2": -1.35, "Te3": -0.78}, "mean_basin_volumes_Å3": {"Ga": 19.8, "Al": 10.8, "Te": 46.8}, "electrons_outside_the_atoms_per_formula_unit": null}, "ground_state": {"method": "r²SCAN+rVV10", "program": "our DFT code", "energy_above_hull_meV_per_atom": 10, "magnetic_order": "none"}, "notes_on_the_results": {"notes": ["The density has maxima away from the nuclei, whose 0.69 electrons per formula unit belong to no atom.", "Some are so faint that a small change of the density could remove them. Al has +1.69 e with them and about +1.35 without, so its charge is not settled.", "The basins leave out 3% of the cell, where the density is under 0.001 electrons per bohr³ or belongs to no atom.", "The remaining notes are on the crystal's structure and ground state.", "Another structure of this formula, one from OQMD in space group C2/m too but with its atoms arranged differently, lies 10 meV per atom below the crystal."]}, "run_times": {"this_property": ["Our DFT code, r²SCAN+rVV10 single point with Bader charges (12 atoms, 108 k-points): 16 s on 16 vCPUs (AMD EPYC)."]}}